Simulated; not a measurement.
{"material": "amorphous B₆₇N₃₃ at 2.157 g/cm³", "family": "covalent amorphous films", "design": {"base": "B", "second": "N", "second_percent": 33, "third": null, "third_percent": 0, "fourth": null, "fourth_percent": 0, "packing": 68}, "nominal_atomic_percent": {"B": 67.0, "N": 33.0}, "method": "Learned potentials (NEPs) cooled 6 melts of about 100 atoms (starting temperature 3600 to 4100 K) at 7.8 to 33 K/ps, at the design's density. Of several coolings of each, the amorphous one of lowest energy was annealed by the learned potential PET-MAD. The amorphous ones were 5 from NEP89. r²SCAN+rVV10 then relaxed each glass's atoms at 0 K. Springs hindered gas molecules from forming while it was hot, and where there is Si they also hinder any O from bonding to C or H. The density is an input. So fast a quench leaves far more dangling bonds than a real film has, and the composition may really crystallise or unmix. VASP then calculated the cells in r²SCAN+rVV10 at one k-point, without spin. A cell counts as relaxed if no force is over 0.15 eV/Å. A learned potential proposes how the ions follow a strain or a field, and directions in which it slides are pinned. That can leave one cell's modulus a fifth too high. The moduli are Voigt's averages, an upper bound. Neighbours are counted within 0.4 Å of the sum of their covalent radii but not across four-membered rings, and their means are over the atoms other than hydrogen. The mean bond length averages each kind of bond's median, and leaves out bonds to hydrogen. The formation energy is from the elements' crystals and molecules, whose runs had their own cutoff and k-meshes, with no correction. The electrons' responses are plain r²SCAN's. The spectrum is of independent electrons on a finer mesh, with the empty bands raised by HSE06's shift. The index is at 633 nm, from ε∞ in a finite field, with that spectrum's dispersion. A defect's absorption can pull a cell's index below √ε∞.", "check_against_measurements": {"summary": "Against measurements on deposited films, at their measured densities, this method's mean error, and its root-mean-square error in a change, were: Young's modulus 15% high and 31% (9 cases, and 4 with no value); index 31% high and 76% (10 cases, and 7 with no value); dielectric constant κ 4% low and 23% (13 cases, and 1 with no value). Over amorphous materials of all sorts, they were 1% high and 2% for 50 bond lengths, and 1% high and 13% for 53 coordination numbers. The index did no better than predicting no change. No formation energy or thermal conductivity was compared.", "properties": {"Young's modulus": {"bar": "missed, with an error in a change of 31%, against a bar of 22% and 143% for predicting no change", "least_change_taken_as_resolved": "37%"}, "dielectric constant κ": {"bar": "missed, with an error in a change of 23%, against a bar of 15% and 40% for predicting no change", "least_change_taken_as_resolved": "27%"}, "mean bond length": {"bar": "missed, with an error in a change of 2.7% among films, against a bar of 2% and 22% for predicting no change", "least_change_taken_as_resolved": "4%"}, "mean coordination number": {"bar": "missed, with an error in a change of 13% (15% among films), against a bar of 10% and 69% for predicting no change", "least_change_taken_as_resolved": "17%"}}, "failed": {"refractive index": "an error in a change of 76%, against a bar of 3.5% and 18% for predicting no change"}}, "caution": "Some of these results are doubtful; see the notes after them.", "density_g_per_cm3": {"mean": 2.157, "standard_error": 0.0, "cells": 5}, "youngs_modulus_gpa": {"mean": 234.799, "standard_error": 6.947, "cells": 5}, "mean_coordination": {"mean": 3.892, "standard_error": 0.038, "cells": 5}, "mean_bond_length_angstrom": {"mean": 1.62, "standard_error": 0.005, "cells": 5}, "formation_energy_ev_per_atom": {"mean": -0.483, "standard_error": 0.018, "cells": 5}, "pressure_gpa": {"mean": -3.0, "standard_error": 0.648, "cells": 5}, "reuss_lower_bound_on_youngs_modulus_gpa": 207.603, "neighbours": {"B": {"B": {"number": 2.704, "median_distance_angstrom": 1.791}, "N": {"number": 1.552, "median_distance_angstrom": 1.472}}, "N": {"B": {"number": 3.152, "median_distance_angstrom": 1.472}}}, "notes_on_the_results": {"remarks": ["1 of the 6 melts ended with crystallites or stacked layers, and is left out.", "Cell 1 gave no response to a field. Its ε∞ was very uneven or far too large, as a level in the gap can make it, and is left out.", "Cell 2 gave no response to a field. Its ε∞ was very uneven or far too large, as a level in the gap can make it, and is left out.", "Cell 4 gave no response to a field. Its ε∞ was very uneven or far too large, as a level in the gap can make it, and is left out.", "HSE06's highest filled and lowest empty levels at Γ, which may be a defect's, lie 0.74, 1.19, 1.54, 0.74 eV apart in the cells. It puts the six levels on each side of the gap 0.60 eV further apart, on average, than r²SCAN does."]}, "run_times": ["melt and quenches on learned NEPs in LAMMPS, and an anneal on PET-MAD-S 1.6, 6 runs (100 atoms): 5,271 to 5,861 s each on 4 vCPUs (AMD EPYC).", "r²SCAN+rVV10 relaxation in VASP, 5 runs (100 atoms): 423 to 966 s each on 16 vCPUs (AMD EPYC).", "r²SCAN response to a field in VASP, 4 runs (100 atoms): 633 to 1,695 s each on 16 vCPUs (AMD EPYC, Intel Xeon).", "r²SCAN response to a field in VASP (again, by damped steps, as the Born charges had missed their sum rule), with no result: 4,628 s on 16 vCPUs (AMD EPYC).", "r²SCAN+rVV10 force constants in VASP, 4 runs (100 atoms): 361 to 597 s each on 16 vCPUs (AMD EPYC, Intel Xeon).", "r²SCAN+rVV10 elastic constants in VASP, 5 runs (100 atoms): 625 to 1,078 s each on 16 vCPUs (AMD EPYC, Intel Xeon).", "HSE06 levels in VASP, 4 runs (100 atoms): 50 to 71 s each on 16 vCPUs (AMD EPYC).", "r²SCAN optical spectrum in VASP, 4 runs (100 atoms): 267 to 278 s each on 16 vCPUs (AMD EPYC).", "r²SCAN response to a field in VASP (again, by damped steps, as the Born charges had missed their sum rule) (100 atoms): 2,973 s on 16 vCPUs (AMD EPYC)."]}